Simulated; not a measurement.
{"formula": "SrGa2B2O7", "space_group": "Cmcm", "property": "effective masses", "method": {"name": "r²SCAN without spin–orbit coupling or phonons, as the bare bands' conductivity masses, averaged over each edge's carriers at 300 K", "program": "The DFT code and BoltzTraP2 26.3.1"}, "notes": ["A carrier's mass is the harmonic mean over directions.", "The distance to the next band is the least at one k-point, among the states within 0.1 eV of the edge.", "Coordinates of k are in the reciprocal axes of the conventional cell.", "The remaining notes are on the crystal's structure and ground state.", "The gap in r²SCAN is typically 20 to 30% too narrow, by our tests."], "caution": "Some of these results are doubtful; see the notes after them.", "values": {"electron_mass_mₑ": 0.44, "electron_masses_by_direction_mₑ": {"along c": 0.39, "along a": 0.45, "along b": 0.48}, "electron_density_of_states_mass_mₑ": 0.43, "effective_density_of_conduction_states_at_300_K_per_cm3": 7.1e+18, "conduction_bottom_at": "Γ", "distance_to_the_next_conduction_band_eV": 2.33, "hole_mass_mₑ": 5.0, "hole_masses_by_direction_mₑ": {"along c": 4.0, "along b": 5.3, "along a": 6.0}, "hole_density_of_states_mass_mₑ": 8.1, "effective_density_of_valence_states_at_300_K_per_cm3": 5.8e+20, "valence_top_at": "near k = (0, 0.67, 0)", "distance_to_the_next_valence_band_eV": 0.0}, "structure": {"cell": {"a": 11.714, "b": 8.369, "c": 5.702}, "sites": [["Sr", "4c", 0, 0.1835, 0.25], ["Ga", "8g", 0.2092, 0.9158, 0.25], ["B", "8g", 0.1093, 0.5962, 0.25], ["O", "4c", 0, 0.6624, 0.25], ["O", "8e", 0.1298, 0, 0], ["O", "8g", 0.1303, 0.4352, 0.25], ["O", "8g", 0.1995, 0.6965, 0.25]], "relaxed_in": "r²SCAN", "starting_structure": "a measured one from the Crystallography Open Database"}, "ground_state": {"method": "r²SCAN", "program": "dft", "energy_above_hull_meV_per_atom": 5, "magnetic_order": "none"}, "notes_on_the_results": {"on_the_method": {"known_error": "We have no test on bands as narrow as its holes', whose masses depend strongly on the functional, and whose real carriers often hop as small polarons, while in our tests the electrons' masses of 12 semiconductors were 8% off HSE06's."}}, "run_times": {"this_property": ["r²SCAN single point with band energies, 6 runs (24 atoms, 36 k-points): from 5 s (bands at 42 k-points) to 32 s (bands at 320 k-points) on 16 vCPUs, summing to 1.8 min.", "r²SCAN single point with band energies (24 atoms, 36 k-points, bands at 1 k-point): 14 s on 4 vCPUs (Intel Xeon).", "BoltzTraP2, band interpolation and Boltzmann transport (24 atoms, 8 bands, 531 irreducible k-points): 15 s on 4 vCPUs (Intel Xeon).", "Together these used 30 vCPU-minutes."]}}